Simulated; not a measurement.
{"formula": "Cu2MgSiS4", "space_group": "Pmn2_1", "property": "Bader charges", "method": {"name": "r²SCAN, with Bader's analysis of the density", "program": "our DFT code", "known_error": "In our tests on over 100 crystals, our DFT code's and VASP's mean charges of an element differed by 0.01 e in the median, and by about 0.3 e at most, in perchlorates, where our DFT code's match a calculation with all the electrons."}, "notes": ["A Bader charge is not an oxidation state: in a salt it's usually smaller, and in an alloy it also counts how the atoms share the space.", "Our own script averages the atoms' charges, and gives any maximum of the density on a bond between two like atoms of a non-metal or metalloid to those atoms.", "The remaining notes are on the crystal's structure and ground state.", "r²SCAN puts Cu's and Ag's filled d levels too high, so such a compound's gap is typically 0.6 to 1.1 eV too narrow, and can close."], "values": {"mean_charges_e": {"Cu": 0.53, "Mg": 1.68, "Si": 2.65, "S": -1.35}, "mean_basin_volumes_Å3": {"Cu": 13.9, "Mg": 6.4, "Si": 6.0, "S": 27.2}}, "structure": {"cell": {"a": 7.543, "b": 6.405, "c": 6.17}, "sites": [["Cu", "4b", 0.2479, 0.1767, 0], ["Mg", "2a", 0, 0.3438, 0.4894], ["Si", "2a", 0, 0.6782, 0.9919], ["S", "2a", 0, 0.3589, 0.8887], ["S", "2a", 0, 0.6953, 0.3389], ["S", "4b", 0.2284, 0.8381, 0.8691]], "relaxed_in": "r²SCAN", "starting_structure": "a measured one from the Crystallography Open Database"}, "ground_state": {"method": "r²SCAN", "program": "our DFT code", "energy_above_hull_meV_per_atom": 2, "magnetic_order": "none"}, "run_times": {"this_property": ["Our DFT code, r²SCAN single point with Bader charges (16 atoms, 150 k-points): 45 s on 4 vCPUs (AMD EPYC)."]}}